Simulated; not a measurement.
{"material": "amorphous SiO₂/largely crystalline HfO₂ with an oxide layer of 75% Li and 25% Ba", "family": "dipole layers between amorphous silica and largely crystalline hafnia", "design": {"dopant": "Li", "codopant": "Ba", "share": 25}, "added_cations_1e14_per_cm2": {"Ba": 1.81, "Li": 5.44}, "method": "Learned potentials made this structure. NEP89 quenched the two films, and PET-MAD relaxed them, and then, with every mass set to 25 u, melted the middle of the stack at 5000 K, held it at 3200 K for 4.5 ps, cooled it to 1400 K in 9 ps and then to 100 K, and relaxed it. r²SCAN at 500 eV (PAW, Γ point, dipole correction) then relaxed it for up to 12 steps, towards 0.12 eV/Å. Atoms tagged 0 stayed where the potentials put them, and those tagged 2 moved as one body. The undoped stacks' and crystalline oxides' values were calculated beforehand in the DFT code, with the same PAW files. A threshold shift is the vacuum step of a blank, which is the same stack with a layer of HfO₂, less this stack's.", "check_against_measurements": "This method missed its check: for six elements, differences between mean shifts were 0.32 V off, where 0.25 was allowed and predicting no change gives 0.44. That supports a large change's direction, and not its size. The other quantities are unchecked. No measured shift was compared for Ba. No measured shift was compared for Li.", "limits": "There is no silicon channel, gate metal or fixed charge, and the layer was put at the interface by hand. The potentials have no explicit long-range electrostatics. PET-MAD's energies favour large dipoles more than r²SCAN's do, so it probably exaggerates differences between layers. The slab's free faces can set its gap. The melt's height is fixed by an assumed volume for each oxide, which the added thickness mostly repeats.", "note": "This is one small glass. Its step scatters from glass to glass by 0.6 to 1.2 V, depending on the layer, so only the mean of many is a prediction. A state's shares are as the DFT code divides it among the atoms, and another division would give other shares.", "zero_of_the_shifts": "The blank only adds HfO₂ to HfO₂, which should shift nothing, yet its vacuum step lies 0.26 ± 0.05 V from that of the stack with no layer, for an unknown cause. So the zero of these shifts is unsure by about that much, and those from the blank were mostly more negative than the measured ones.", "threshold_shift_of_all_cells_V": {"mean": -1.077, "standard_error": 0.077, "cells": 126, "mean_from_the_stack_with_no_layer": -0.805}, "r2SCAN": {"vacuum_step_hafnia_less_silica_eV": 0.47, "slab_gap_eV": 3.409, "highest_filled_state_shares": {"O": 0.95, "Si": 0.0, "Hf": 0.05, "Li": 0.0, "Ba": 0.0}, "lowest_empty_state_shares": {"O": 0.66, "Si": 0.29, "Hf": 0.0, "Li": 0.01, "Ba": 0.04}, "threshold_shift_V": -2.332, "largest_force_left_eV_per_angstrom": 0.106, "dopants": {"Ba": {"effective_coordination_number": 5.15, "oxygen_bond_angstrom": 2.727, "share_of_its_oxygens_on_Si": 0.85, "share_of_its_oxygens_on_Hf": 0.31}, "Li": {"effective_coordination_number": 2.96, "oxygen_bond_angstrom": 1.949, "share_of_its_oxygens_on_Si": 0.35, "share_of_its_oxygens_on_Hf": 0.65}}, "Si_O_Si_bridges": 44, "oxygens_on_one_Si": 8, "O_O_bonds": 0}, "structure_from_the_learned_potentials": {"cell_angstrom": [10.5, 10.5, 28.0], "elements": "O O O O Si O Si O O O O O Si O O Si Si Si O Si Si O O O Si O Si O O Si O O O Si O O O O O Si Si O O Si O O O O O Si Si O O O O O O Si Si O Si O O O Si Si O O Si O O Si O Hf Hf O O O O O O O O O O O O Hf O O Hf Hf O O O Hf Hf O O Hf O Hf Hf O Hf Hf Hf Hf O O Hf O Hf O O O O O O O O O O Hf O O O O Hf Hf Hf Hf O O O O Hf O Hf O O Hf O O O Li Ba Li Li O O Ba O Li Li O Li", "tags": "0100111100100001010001101111000100100000111011001000101111110001101011012121122222111221122212221112111211211122221211112111212221121222222121111111111111111", "positions_angstrom": [[7.958, 3.794, 7.802], [6.305, 8.551, 10.118], [5.118, 6.359, 5.502], [9.864, 5.05, 6.251], [2.84, 9.796, 9.664], [1.351, 3.073, 10.294], [4.382, 3.998, 10.27], [0.957, 3.144, 14.704], [9.252, 0.925, 7.953], [0.346, 1.408, 5.82], [4.122, 5.214, 11.282], [6.62, 9.999, 7.816], [1.799, 3.466, 8.764], [5.679, 4.941, 7.59], [5.818, 0.955, 5.643], [1.36, 8.14, 11.546], [1.825, 1.175, 6.498], [5.976, 8.416, 11.695], [1.164, 7.209, 6.708], [4.845, 2.131, 6.193], [5.746, 4.946, 5.958], [5.999, 3.774, 9.858], [5.928, 9.962, 12.285], [1.703, 10.051, 6.503], [2.469, 2.05, 11.049], [4.527, 7.757, 11.885], [8.22, 6.421, 12.375], [8.54, 9.961, 12.72], [5.318, 7.782, 7.831], [0.31, 5.913, 7.282], [3.46, 8.271, 6.157], [4.047, 2.537, 10.945], [8.858, 8.914, 8.982], [5.643, 9.071, 8.765], [2.598, 9.076, 11.068], [2.117, 8.838, 8.582], [7.311, 4.863, 5.493], [4.976, 3.59, 5.441], [1.847, 2.175, 7.786], [2.095, 8.552, 6.983], [9.498, 7.519, 9.604], [0.478, 9.142, 12.524], [7.563, 0.849, 9.944], [9.296, 1.217, 6.324], [9.189, 6.789, 13.589], [3.364, 3.997, 9.01], [4.357, 10.012, 9.083], [9.771, 6.56, 8.308], [8.682, 6.721, 10.757], [6.4, 3.652, 8.274], [5.002, 7.804, 6.231], [8.697, 2.614, 5.747], [0.439, 7.764, 10.299], [8.28, 0.032, 5.774], [9.961, 0.207, 10.534], [7.296, 1.856, 12.737], [4.01, 6.166, 13.867], [8.794, 0.061, 9.306], [9.997, 10.416, 12.146], [2.104, 6.856, 12.181], [6.719, 10.214, 6.178], [3.318, 1.574, 5.92], [5.481, 2.404, 7.703], [10.417, 1.313, 12.87], [1.204, 1.791, 13.89], [8.514, 4.124, 6.305], [2.35, 0.786, 10.054], [6.064, 8.851, 5.554], [7.131, 0.3, 13.092], [7.739, 4.889, 12.406], [1.253, 4.799, 8.015], [3.707, 6.411, 12.36], [6.202, 2.08, 20.735], [8.875, 8.942, 18.408], [7.667, 2.078, 22.128], [10.125, 8.789, 16.847], [10.153, 3.877, 18.85], [0.949, 5.581, 20.738], [0.949, 9.085, 20.735], [0.952, 2.084, 20.745], [8.925, 9.094, 20.537], [3.713, 7.334, 22.494], [9.724, 0.513, 15.446], [7.301, 9.106, 17.256], [2.117, 5.522, 16.616], [6.519, 3.826, 22.557], [3.676, 9.095, 20.538], [0.891, 10.489, 16.475], [4.558, 2.373, 16.89], [3.711, 3.832, 22.504], [5.089, 7.329, 21.028], [7.672, 5.577, 22.126], [7.406, 5.814, 16.737], [1.274, 7.333, 22.547], [8.927, 2.081, 20.545], [5.083, 0.331, 21.027], [6.01, 3.811, 17.11], [4.773, 8.758, 16.773], [7.334, 1.474, 17.351], [10.333, 0.334, 21.03], [4.745, 0.277, 18.886], [6.242, 7.364, 17.404], [3.609, 9.032, 18.389], [6.524, 7.328, 22.553], [3.476, 5.445, 18.408], [8.068, 1.654, 15.547], [7.672, 9.082, 22.124], [3.284, 1.917, 18.306], [9.749, 0.357, 18.739], [2.281, 10.484, 18.155], [2.421, 5.581, 22.124], [6.199, 9.08, 20.738], [2.42, 2.082, 22.132], [8.959, 3.832, 22.501], [1.511, 1.912, 17.056], [1.267, 0.331, 22.556], [2.262, 1.998, 12.612], [4.853, 5.528, 16.875], [2.404, 7.299, 18.55], [7.536, 3.868, 18.514], [8.958, 0.33, 22.502], [10.187, 7.257, 18.867], [4.865, 3.933, 18.945], [8.746, 5.554, 18.353], [6.516, 0.331, 22.553], [2.318, 3.786, 18.419], [3.709, 0.334, 22.5], [1.271, 3.835, 22.559], [10.336, 7.334, 21.025], [8.857, 2.261, 18.457], [0.967, 7.204, 17.157], [10.335, 3.83, 21.033], [7.664, 7.227, 18.855], [8.926, 5.583, 20.541], [8.963, 7.335, 22.494], [3.679, 5.578, 20.541], [2.42, 9.085, 22.122], [3.676, 2.086, 20.546], [5.084, 3.827, 21.032], [9.453, 2.869, 16.617], [6.2, 5.576, 20.742], [0.839, 3.789, 16.811], [4.924, 7.281, 18.936], [6.925, 3.337, 15.334], [6.992, 7.521, 12.511], [6.784, 3.692, 13.523], [3.826, 9.187, 14.492], [8.769, 5.729, 15.265], [5.831, 1.246, 10.369], [1.833, 0.52, 14.683], [1.996, 8.689, 16.164], [8.84, 3.078, 11.102], [10.084, 5.644, 16.754], [3.588, 5.493, 15.436], [6.028, 0.07, 17.392], [6.851, 0.182, 14.665], [9.266, 8.568, 14.175]]}, "structure_after_r2SCAN": {"cell_angstrom": [10.5, 10.5, 28.0], "elements": "O O O O Si O Si O O O O O Si O O Si Si Si O Si Si O O O Si O Si O O Si O O O Si O O O O O Si Si O O Si O O O O O Si Si O O O O O O Si Si O Si O O O Si Si O O Si O O Si O Hf Hf O O O O O O O O O O O O Hf O O Hf Hf O O O Hf Hf O O Hf O Hf Hf O Hf Hf Hf Hf O O Hf O Hf O O O O O O O O O O Hf O O O O Hf Hf Hf Hf O O O O Hf O Hf O O Hf O O O Li Ba Li Li O O Ba O Li Li O Li", "tags": "0100111100100001010001101111000100100000111011001000101111110001101011012121122222111221122212221112111211211122221211112111212221121222222121111111111111111", "positions_angstrom": [[7.958, 3.794, 7.802], [6.373, 8.463, 10.039], [5.118, 6.359, 5.502], [9.864, 5.05, 6.251], [2.847, 9.772, 9.667], [1.347, 3.042, 10.291], [4.35, 3.9, 10.282], [1.063, 2.816, 14.633], [9.252, 0.925, 7.953], [0.346, 1.408, 5.82], [4.02, 5.045, 11.343], [6.62, 9.999, 7.816], [1.799, 3.466, 8.764], [5.679, 4.941, 7.59], [5.818, 0.955, 5.643], [1.327, 8.112, 11.507], [1.825, 1.175, 6.498], [5.906, 8.247, 11.566], [1.164, 7.209, 6.708], [4.845, 2.131, 6.193], [5.746, 4.946, 5.958], [5.968, 3.75, 9.856], [5.728, 9.79, 12.117], [1.703, 10.051, 6.503], [2.426, 1.937, 10.995], [4.46, 7.565, 11.571], [8.196, 6.38, 12.4], [8.353, 9.884, 12.422], [5.318, 7.782, 7.831], [0.31, 5.913, 7.282], [3.46, 8.271, 6.157], [3.994, 2.449, 10.949], [8.858, 8.914, 8.982], [5.643, 9.071, 8.765], [2.562, 9.093, 11.088], [2.117, 8.838, 8.582], [7.311, 4.863, 5.493], [4.976, 3.59, 5.441], [1.847, 2.175, 7.786], [2.095, 8.552, 6.983], [9.49, 7.516, 9.611], [0.375, 9.045, 12.447], [7.558, 0.862, 9.882], [9.296, 1.217, 6.324], [9.09, 6.791, 13.65], [3.364, 3.962, 9.0], [4.357, 10.012, 9.083], [9.771, 6.56, 8.308], [8.706, 6.731, 10.794], [6.4, 3.652, 8.274], [5.002, 7.804, 6.231], [8.697, 2.614, 5.747], [0.471, 7.732, 10.217], [8.28, 0.032, 5.774], [9.966, 0.209, 10.508], [6.947, 1.687, 12.421], [3.984, 6.247, 13.806], [8.793, 0.054, 9.298], [9.879, 10.286, 12.102], [2.046, 6.801, 12.116], [6.719, 10.214, 6.178], [3.318, 1.574, 5.92], [5.481, 2.404, 7.703], [10.25, 1.144, 12.946], [1.172, 1.444, 13.837], [8.514, 4.124, 6.305], [2.303, 0.756, 9.916], [6.064, 8.851, 5.554], [6.946, 0.138, 12.859], [7.808, 4.807, 12.408], [1.253, 4.799, 8.015], [3.637, 6.344, 12.285], [6.18, 1.494, 20.491], [8.849, 8.36, 18.161], [7.644, 1.492, 21.884], [10.086, 8.16, 16.577], [10.113, 3.325, 18.622], [0.926, 4.994, 20.494], [0.927, 8.499, 20.491], [0.929, 1.498, 20.501], [8.902, 8.508, 20.293], [3.691, 6.748, 22.25], [9.589, -0.168, 15.32], [7.348, 8.543, 16.916], [2.16, 5.053, 16.41], [6.497, 3.24, 22.313], [3.654, 8.509, 20.294], [0.802, 10.023, 16.454], [4.483, 1.755, 16.616], [3.689, 3.246, 22.26], [5.067, 6.743, 20.784], [7.649, 4.991, 21.882], [7.47, 5.39, 16.459], [1.252, 6.747, 22.303], [8.905, 1.495, 20.302], [5.061, -0.255, 20.783], [5.928, 3.164, 16.89], [4.786, 8.261, 16.572], [7.277, 0.942, 17.176], [10.311, -0.253, 20.786], [4.726, -0.29, 18.639], [6.221, 6.826, 17.154], [3.511, 8.505, 18.142], [6.502, 6.742, 22.309], [3.488, 4.928, 18.18], [8.067, 1.144, 15.415], [7.649, 8.496, 21.88], [3.264, 1.397, 18.142], [9.765, -0.219, 18.394], [2.209, 10.024, 18.156], [2.399, 4.994, 21.88], [6.176, 8.494, 20.494], [2.398, 1.496, 21.888], [8.937, 3.246, 22.257], [1.459, 1.404, 16.946], [1.245, -0.256, 22.312], [2.171, 1.622, 12.516], [4.883, 4.939, 16.635], [2.361, 6.729, 18.411], [7.507, 3.337, 18.238], [8.936, -0.256, 22.258], [10.148, 6.698, 18.628], [4.807, 3.287, 18.691], [8.701, 5.021, 18.105], [6.494, -0.255, 22.309], [2.296, 3.298, 18.228], [3.687, -0.253, 22.256], [1.248, 3.248, 22.315], [10.314, 6.747, 20.781], [8.827, 1.733, 18.254], [0.981, 6.674, 16.985], [10.313, 3.244, 20.789], [7.604, 6.699, 18.633], [8.904, 4.997, 20.297], [8.941, 6.748, 22.25], [3.656, 4.992, 20.297], [2.398, 8.499, 21.878], [3.654, 1.499, 20.302], [5.061, 3.241, 20.788], [9.473, 2.281, 16.404], [6.178, 4.99, 20.498], [0.853, 3.316, 16.682], [4.878, 6.702, 18.671], [6.931, 2.822, 15.146], [6.86, 7.36, 12.457], [6.771, 3.476, 13.442], [3.876, 9.062, 14.423], [8.828, 5.48, 15.092], [5.99, 1.342, 10.722], [1.705, 0.134, 14.614], [2.069, 8.324, 16.259], [8.862, 2.979, 11.095], [10.108, 5.091, 16.56], [3.611, 5.198, 15.222], [6.003, -0.534, 17.208], [6.723, -0.098, 14.421], [9.054, 8.45, 14.863]]}, "run_times": ["melt and quench of 2 cells with the learned potential PET-MAD, 64 runs (157 atoms): 1,957 to 4,808 s each on 4 vCPUs (AMD EPYC, Intel Xeon).", "r²SCAN relaxation, 126 runs (157 atoms): 85 to 944 s each on 16 vCPUs (AMD EPYC, Intel Xeon).", "HSE06 single point, 4 runs (157 atoms): 383 to 562 s each on 16 vCPUs (AMD EPYC)."]}